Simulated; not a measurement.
{"formula": "CaMgZn4", "space_group": "F-43m", "property": "electric field gradients and quadrupole couplings", "method": {"name": "r²SCAN", "program": "dft", "known_error": "In our tests on 74 crystals, 83 quadrupole couplings of various elements lay typically 10% from the measured ones, and within 25% four times in five, though small ones can be far off."}, "notes": ["The gradients are for atoms at rest. Vzz is the tensor's principal value of largest size. A coupling is the size of eQVzz/h, for the isotope's tabulated quadrupole moment Q (Stone, IAEA, INDC(NDS)-0833, 2021)."], "caution": "Some of these results are doubtful; see the notes after them.", "structure": {"cell": {"a": 7.542}, "sites": [["Ca", "4a", 0, 0, 0], ["Mg", "4c", 0.25, 0.25, 0.25], ["Zn", "16e", 0.6253, 0.6253, 0.6253]], "relaxed_in": "r²SCAN", "starting_structure": "a calculated one from the Alexandria database"}, "values": {"sites": {"Ca": {"Vzz_1e21_V_per_m2": 0.0}, "Mg": {"Vzz_1e21_V_per_m2": 0.0}, "Zn": {"Vzz_1e21_V_per_m2": -0.66, "asymmetry": 0.0, "Vzz_axis": "along ⟨111⟩", "isotope": "67Zn", "quadrupole_coupling_size_MHz": 1.96, "highest_NQR_line_MHz": 0.588}}}, "ground_state": {"method": "r²SCAN", "program": "dft", "energy_above_hull_meV_per_atom": 44, "magnetic_order": "none"}, "notes_on_the_results": {"notes": ["At Zn, a coarser mesh of k-points changes the gradient by 8%.", "Among the atoms of Zn, Vzz lies along 4 different directions."]}, "run_times": {"this_property": ["r²SCAN single point with electric field gradients, 2 runs (6 atoms): 11 s (12×12×12 k-mesh) and 20 s (16×16×16 k-mesh) on 4 vCPUs (AMD EPYC)."]}}